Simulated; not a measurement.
{"material": "CuTe2", "space_group": "Pa-3 (205)", "method": "Plane-wave PAW DFT in our DFT code, on a perfect, fully ordered crystal, which may really be disordered, or stable only at another pressure or temperature. The main method, r²SCAN, relaxed it at 0 K within its space group, and searched its primitive cell for a lower electronic or magnetic state. Its Fermi surface is in r²SCAN, PBEsol, LAK (the meta-GGA of Lebeda, Aschebrock and Kümmel), HSE06 and r²SCAN with spin–orbit coupling, all from that structure and any moments, with no further search. Spin–orbit coupling is left out unless it's named. The interpolated bands were cut into sheets at a row of energies, for a thermal mean at 295 K, and Chambers's formula was summed over the electrons' semiclassical orbits on them, without magnetic breakdown. Except in any section on phonons, the scattering isn't calculated. Every state is assumed to have either the same mean free path λ or the same relaxation time, whose size then cancels from the weak-field Hall coefficient.", "definitions": "The Hall tensor R is that of E = (R B) × J, and is negative for electrons. Its mean is a third of its trace. The Hall density is 1/|eR|, from that mean, and counts the carriers only for a single round pocket. ρλ is the resistivity times an equal path, and its mean is that of the mean conductivity. The Hall mobility is the size of the mean R over the mean resistivity, so in an anisotropic metal it mixes directions. It's left out where the anisotropy is extreme, or puts it above the mobility for every choice of axes. The ballistic conductance is per area of the named plane. x lies along a, y in the plane of a and b, and z at right angles to both.", "tests": "Our tests, as shares of a Hall tensor's largest component (or of 0.5e-10 m³/C, if that is more), for assumed scattering: in the main method, finer meshes and sheets moved about 4,000 metals' tensors at 0 K by a median 0.3%, about one in 100 by over 10%, and the worst by 56%. Our own sum over the triangles stands in for the orbits where the usual sheets failed, where ρλ differs over tenfold between directions, or where the tensors at 0 and 295 K lie very far apart. In PBEsol, VASP with BoltzTraP2 repeated 131 cells of up to 8 atoms within a median 2.5% for equal paths and 5% for equal times, though a tenth were over about 20% off, and the worst 73%. The finer settings moved the mean transverse magnetoresistance at 100 T nm by a median 0.3% of itself and up to 20%, where it's over 0.001%. HSE06's k-mesh is twice as coarse as the others', and neither it nor the phonons' meshes were tested.", "lab_check": "Our Hall coefficients missed their lab check, which was fixed beforehand for equal paths. In 15 nonmagnetic compounds at room temperature, two of them silicides and none an aluminide, the main method's differed from the measured ones by a median 59%, with one sign wrong, and 5 of 14 elements' signs were wrong too. For equal times the compounds' differed by 57%, with no sign wrong. With the phonons' own scattering they differed by 39%, with no sign wrong, in the 14 that gave a value. Most of the measurements are of films or were read off figures, and three doubtful ones were left out. Other studies of three of our worst misses, which we looked for only afterwards, differ from those used by up to tenfold and lie nearer to ours, so these figures may overstate our errors up to twofold.", "series": ["Crystals in Pa-3 with 4 Cu and 8 X in the primitive cell: Hall coefficients"], "doubts": ["Some of these results are doubtful; see the notes after them."], "with_the_phonons'_scattering": "Its phonons weren't calculated, so its stability is unchecked too.", "Hall_coefficient_at_295_K_for_assumed_scattering_1e-10_m3_C": {"r²SCAN": {"equal_mean_free_paths": 1.09, "equal_relaxation_times": 1.87}, "PBEsol": {"equal_mean_free_paths": 0.624, "equal_relaxation_times": 1.49}, "LAK": {"equal_mean_free_paths": 1.29, "equal_relaxation_times": 1.85}, "HSE06": {"equal_mean_free_paths": 1.86, "equal_relaxation_times": 1.93}, "r²SCAN with spin–orbit coupling": {"equal_mean_free_paths": 0.13, "equal_relaxation_times": 0.883}}, "its_mean_for_equal_paths": {"sign": "All 5 methods with a value have it positive, though they share that assumption.", "range_across_methods_1e-10_m3_C": 1.73, "as_percent_of_their_mean_size": 170.0}, "from_that_mean": {"r²SCAN": {"sign": "as of holes", "Hall_density_1e22_per_cm3": 5.73, "Hall_density_per_atom": 1.4, "Hall_mobility_for_each_nm_of_path_cm2_V_s": 0.542}, "PBEsol": {"sign": "as of holes", "Hall_density_1e22_per_cm3": 10.0, "Hall_density_per_atom": 2.44, "Hall_mobility_for_each_nm_of_path_cm2_V_s": 0.311}, "LAK": {"sign": "as of holes", "Hall_density_1e22_per_cm3": 4.85, "Hall_density_per_atom": 1.18, "Hall_mobility_for_each_nm_of_path_cm2_V_s": 0.646}, "HSE06": {"sign": "as of holes", "Hall_density_1e22_per_cm3": 3.36, "Hall_density_per_atom": 0.82, "Hall_mobility_for_each_nm_of_path_cm2_V_s": 0.959}, "r²SCAN with spin–orbit coupling": {"sign": "as of holes", "Hall_density_1e22_per_cm3": 48.0, "Hall_density_per_atom": 11.7, "Hall_mobility_for_each_nm_of_path_cm2_V_s": 0.0587}}, "by_band_in_r²SCAN_for_equal_paths": {"about": "The bands near the Fermi level, upwards in energy, but for those with next to no part. Two that a screw axis sticks together on a face of the zone count as one.", "bands": [{"percent_of_the_conductivity": 3.9, "part_of_the_mean_Hall_coefficient_1e-10_m3_C": 0.897}, {"percent_of_the_conductivity": 41.9, "part_of_the_mean_Hall_coefficient_1e-10_m3_C": 4.12}, {"percent_of_the_conductivity": 54.2, "part_of_the_mean_Hall_coefficient_1e-10_m3_C": -3.93}]}, "magnetoresistance": {"about": "The rise of the resistivity in a field, in % and to no finer than 0.001, for equal paths. It depends only on the field times the path. A mean is over fields and currents along x, y and z. These values have no lab check.", "transverse_mean": {"r²SCAN": {"100 T nm": 1.7, "1000 T nm": 48.0}, "PBEsol": {"100 T nm": 1.9, "1000 T nm": 54.0}, "LAK": {"100 T nm": 1.6, "1000 T nm": 47.0}, "HSE06": {"100 T nm": 1.8, "1000 T nm": 46.0}, "r²SCAN with spin–orbit coupling": {"100 T nm": 1.7, "1000 T nm": 51.0}}, "longitudinal_mean": {"r²SCAN": {"100 T nm": 0.88, "1000 T nm": 11.0}, "PBEsol": {"100 T nm": 0.97, "1000 T nm": 13.0}, "LAK": {"100 T nm": 0.88, "1000 T nm": 11.0}, "HSE06": {"100 T nm": 1.0, "1000 T nm": 12.0}, "r²SCAN with spin–orbit coupling": {"100 T nm": 0.61, "1000 T nm": 7.8}}}, "Fermi_surface": {"r²SCAN": {"rho_lambda_1e-16_ohm_m2": 20.1, "mean_speed_1e5_m_s": 4.49, "ballistic_conductance_1e15_S_m2": {"(001)": 0.368, "(110)": 0.371, "(111)": 0.377}}, "PBEsol": {"rho_lambda_1e-16_ohm_m2": 20.1, "mean_speed_1e5_m_s": 4.5, "ballistic_conductance_1e15_S_m2": {"(001)": 0.372, "(110)": 0.37, "(111)": 0.375}}, "LAK": {"rho_lambda_1e-16_ohm_m2": 20.0, "mean_speed_1e5_m_s": 4.46, "ballistic_conductance_1e15_S_m2": {"(001)": 0.369, "(110)": 0.374, "(111)": 0.381}}, "HSE06": {"rho_lambda_1e-16_ohm_m2": 19.4, "mean_speed_1e5_m_s": 5.11, "ballistic_conductance_1e15_S_m2": {"(001)": 0.379, "(110)": 0.386, "(111)": 0.393}}, "r²SCAN with spin–orbit coupling": {"rho_lambda_1e-16_ohm_m2": 22.1, "mean_speed_1e5_m_s": 4.09, "ballistic_conductance_1e15_S_m2": {"(001)": 0.329, "(110)": 0.337, "(111)": 0.346}}}, "at_0_K": {"Hall_coefficient_1e-10_m3_C": {"r²SCAN": {"equal_mean_free_paths": 0.734, "equal_relaxation_times": 1.56}}, "largest_change_of_a_component_with_finer_meshes_and_sheets_in_r²SCAN": {"equal_mean_free_paths": {"1e-10_m3_C": 0.005, "percent_of_the_largest_component": 0.7}, "equal_relaxation_times": {"1e-10_m3_C": 0.003, "percent_of_the_largest_component": 0.2}}}, "copper_calculated_likewise": {"Hall_coefficient_at_295_K_1e-10_m3_C": {"with_the_phonons'_scattering": {"r²SCAN": -0.399, "PBEsol": -0.389, "RPBE": -0.477}, "equal_mean_free_paths": {"r²SCAN": -0.357, "PBEsol": -0.358, "LAK": -0.35, "HSE06": -0.375}, "equal_relaxation_times": {"r²SCAN": -0.452, "PBEsol": -0.453, "LAK": -0.444, "HSE06": -0.472}}, "transverse_magnetoresistance_at_100_T_nm_percent": {"r²SCAN": 0.027, "PBEsol": 0.027, "LAK": 0.027, "HSE06": 0.028}}, "structure_in_r²SCAN": {"conventional_cell": {"lengths_A": [6.6399, 6.6399, 6.6399], "angles_deg": [90.0, 90.0, 90.0]}, "primitive_vectors_A": [[6.6399, 0.0, 0.0], [0.0, 6.6399, 0.0], [0.0, 0.0, 6.6399]], "fractional_sites": [["Cu", 0.0, 0.0, 0.0], ["Cu", 0.5, 0.0, 0.5], ["Cu", 0.0, 0.5, 0.5], ["Cu", 0.5, 0.5, 0.0], ["Te", 0.3794, 0.3794, 0.3794], ["Te", 0.1206, 0.6206, 0.8794], ["Te", 0.6206, 0.8794, 0.1206], ["Te", 0.8794, 0.1206, 0.6206], ["Te", 0.6206, 0.6206, 0.6206], ["Te", 0.8794, 0.3794, 0.1206], ["Te", 0.3794, 0.1206, 0.8794], ["Te", 0.1206, 0.8794, 0.3794]]}, "notes_on_the_results": {"doubts": ["In HSE06 the program warned of a possible lower state, with a gap or unpaired spins, though true metals can get that warning too. None was searched for.", "In r²SCAN its bands' parts of the mean Hall coefficient for equal paths nearly cancel, so unequal scattering could change even its sign."]}, "run_times": ["r²SCAN relaxation of the crystal, with a search for lower electronic states, in our DFT code (12 atoms): 39 s on 32 vCPUs (AMD EPYC).", "r²SCAN Fermi sheets at 295 K, with their orbits in a magnetic field, in our DFT code (12 atoms): 249 s on 16 vCPUs (Intel Xeon).", "r²SCAN Fermi sheets at 0 K, with their orbits in a magnetic field, in our DFT code, 2 runs (12 atoms): 39 to 41 s each on 16 vCPUs (AMD EPYC, Intel Xeon).", "PBEsol Fermi sheets at 295 K, with their orbits in a magnetic field, in our DFT code (12 atoms): 199 s on 16 vCPUs (Intel Xeon).", "LAK Fermi sheets at 295 K, with their orbits in a magnetic field, in our DFT code (12 atoms): 180 s on 16 vCPUs (AMD EPYC).", "HSE06 Fermi sheets at 295 K, with their orbits in a magnetic field, in our DFT code (12 atoms): 413 s on 16 vCPUs (Intel Xeon).", "r²SCAN with spin–orbit coupling Fermi sheets at 295 K, with their orbits in a magnetic field, in our DFT code (12 atoms): 294 s on 16 vCPUs (Intel Xeon)."]}